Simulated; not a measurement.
{"formula": "Pb2MgWO6", "space_group": "Fm-3m", "property": "surface energy and band edges", "of": {"face": "(1 0 0)", "termination": "half a plane of Pb2O2, with MgWO4 at 1.96 Å beneath it as cut"}, "method": {"name": "r²SCAN on a slab, with HSE06 for the band edges that are marked so", "program": "dft", "known_error": "In our tests on ten faces, ionisation energies were on average 0.4 eV off in HSE06 and 0.8 in r²SCAN, and up to 1.1 and 1.7 too low (MgO), and seven faces' affinities 0.3 and 0.4 eV off on average, and up to 0.9 and 1.2; the surface energy is untested."}, "notes": ["The cut leaves half of one plane on each side, and a face that ends in a whole plane can have very different values.", "The cut breaks 37.8 Pb–O (2.82 Å) and 6.3 Mg–O (2.07 Å) bonds per nm², for the two new faces together.", "The slab is bare and stoichiometric. A learned potential (PET-OMat) chose its cut and starting positions, from which r²SCAN relaxed it, with its middle held. A reconstruction may have been missed.", "The remaining notes are on the crystal's structure and ground state.", "A real form can lie above another if it is made at high pressure or temperature. DFT can also misrank two forms, as r²SCAN puts rutile above anatase, and hcp Co above bcc.", "The gap in r²SCAN is typically 20 to 30% too narrow, by our tests."], "caution": "Some of these results are doubtful; see the notes after them.", "values": {"surface_energy_J_per_m2": null, "ionisation_energy_eV": 5.86, "electron_affinity_eV": 3.05, "ionisation_energy_hse06_eV": 6.24, "electron_affinity_hse06_eV": 2.72, "gap_at_face_eV": 2.81, "tensile_surface_stress_averaged_over_directions_N_per_m": 1.7, "outer_atoms_move_out_from_slab_middle_A": {"O": 0.05, "Pb": -0.37}}, "structure": {"cell": {"a": 7.971}, "sites": [["Pb", "8c", 0.25, 0.25, 0.25], ["Mg", "4a", 0, 0, 0], ["W", "4b", 0.5, 0.5, 0.5], ["O", "24e", 0.2591, 0, 0]], "relaxed_in": "r²SCAN", "starting_structure": "a calculated one from the Materials Project", "slab": {"atoms": 50, "thickness_A": 19.9, "surface_cell": {"a": 5.64, "b": 5.64, "gamma": 90.0}}}, "ground_state": {"method": "r²SCAN", "program": "dft", "energy_above_hull_meV_per_atom": 16, "magnetic_order": "none"}, "notes_on_the_results": {"notes": ["Relaxed in a learned potential, the crystal would itself distort in this face's cell. That may have lowered the surface energy by up to 0.10 J/m², so it isn't given as a value. The slab's free planes may have distorted too, so its other values are less sure.", "The values leave out spin–orbit coupling, which takes the crystal's gap from 2.81 to 2.72 eV, and can move both band edges.", "The remaining notes are on the crystal's structure and ground state.", "The crystal lies 16 meV per atom above another structure of this formula, a measured one (COD 1001662) in space group Pnma."]}, "run_times": {"this_property": ["The learned potential PET-OMat, first guess at the structure, which DFT may not use (10 atoms): 9 s on 4 vCPUs (AMD EPYC).", "The learned potential PET-OMat, screening and relaxations of candidate slabs, 3 runs (at most 128 atoms): from 93 s (1 face) to 7.5 min (8 faces) on 16 vCPUs (AMD EPYC), summing to 11 min.", "r²SCAN relaxation in a fixed cell (60 atoms, 6 k-points, cell with vacuum, 10 steps): 98 s on 16 vCPUs (Intel Xeon).", "r²SCAN relaxation in a fixed cell, 2 runs (9 k-points, cell with vacuum): 31 s (30 atoms, 5 steps) and 36 s (40 atoms, 7 steps) on 4 vCPUs.", "r²SCAN single point, 6 runs: from 5 s (10 atoms, 112 k-points) to 79 s (60 atoms, 9 k-points, cell with vacuum) on 4 vCPUs, summing to 2.9 min.", "r²SCAN relaxation in a fixed cell, 5 runs (cell with vacuum): from 10 s (50 atoms, 9 k-points, 7 steps) to 1.9 min (90 atoms, 6 k-points, 11 steps) on 16 vCPUs, summing to 5.5 min.", "r²SCAN single point, 6 runs (cell with vacuum): from 20 s (50 atoms, 16 k-points) to 57 s (90 atoms, 9 k-points) on 16 vCPUs (Intel Xeon), summing to 3.5 min.", "r²SCAN single point, 2 runs (cell with vacuum): 18 s (30 atoms, 9 k-points) and 47 s (40 atoms, 6 k-points) on 4 vCPUs (Intel Xeon).", "r²SCAN single point with band energies, 4 runs (cell with vacuum): from 24 s (60 atoms, 12 k-points, bands at 22 k-points) to 92 s (90 atoms, 9 k-points, bands at 17 k-points) on 16 vCPUs, summing to 4.0 min.", "r²SCAN single point with band energies (10 atoms, 4×4×4 k-mesh, bands at 1 k-point): 5 s on 4 vCPUs (Intel Xeon).", "HSE06 single point (10 atoms, 4×4×4 k-mesh): 8 s on 16 vCPUs (Intel Xeon).", "HSE06 single point, 3 runs (cell with vacuum): from 36 s (30 atoms, 9 k-points) to 2.3 min (60 atoms, 4 k-points) on 16 vCPUs (Intel Xeon), summing to 4.4 min.", "Together these used 8.4 vCPU-hours.", "These runs were for 4 cuts of its faces together."]}}